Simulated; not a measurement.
{"formula": "YPO4", "space_group": "I4_1/amd", "property": "electric field gradients and quadrupole couplings", "method": {"name": "r²SCAN", "program": "dft", "known_error": "In our tests on 74 crystals, 83 quadrupole couplings of various elements lay typically 10% from the measured ones, and within 25% four times in five, though small ones can be far off."}, "notes": ["The gradients are for atoms at rest. Vzz is the tensor's principal value of largest size. A coupling is the size of eQVzz/h, for the isotope's tabulated quadrupole moment Q (Stone, IAEA, INDC(NDS)-0833, 2021).", "The remaining notes are on the crystal's structure and ground state.", "The gap in r²SCAN is typically 20 to 30% too narrow, by our tests."], "caution": "The crystal's structure or ground state is in some doubt; see the notes after the results.", "values": {"sites": {"Y": {"Vzz_1e21_V_per_m2": -2.85, "asymmetry": 0.0}, "P": {"Vzz_1e21_V_per_m2": -0.88, "asymmetry": 0.0}, "O": {"Vzz_1e21_V_per_m2": 9.0, "asymmetry": 0.15, "Vzz_axis": "towards a neighbouring P", "isotope": "17O", "quadrupole_coupling_size_MHz": 5.57, "highest_NQR_line_MHz": 1.66}}}, "structure": {"origin_choice": 2, "cell": {"a": 6.904, "c": 6.025}, "sites": [["Y", "4a", 0, 0.75, 0.125], ["P", "4b", 0, 0.25, 0.375], ["O", "16h", 0, 0.0754, 0.2157]], "relaxed_in": "r²SCAN", "starting_structure": "a measured one from the Crystallography Open Database"}, "ground_state": {"method": "r²SCAN", "program": "dft", "energy_above_hull_meV_per_atom": 0, "magnetic_order": "none"}, "notes_on_the_results": {"notes": ["By Löwdin's projections, O's p orbital along the axis of Vzz holds 1.55 electrons, and the two across it 1.77 each on average. These counts move charge from anions to cations, so they compare only between sites with like neighbours, and to about 0.03 electron. They can explain a change of tens of percent in a gradient, but no smaller one.", "The remaining notes are on the crystal's structure and ground state.", "Learned potentials relaxed some other structures of this formula and put them higher, and DFT didn't calculate them, so one may still be lower."]}, "run_times": {"this_property": ["r²SCAN single point with electric field gradients (12 atoms, 256 k-points): 4 s on 4 vCPUs (AMD EPYC).", "r²SCAN single point (12 atoms, 256 k-points): 4 s on 4 vCPUs (AMD EPYC).", "Together these used 32 vCPU-seconds."]}}